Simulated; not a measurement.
{"formula": "CsTa3O6(SeO3)2", "space_group": "P-3m1", "property": "point defect", "of": {"defect": "W on Ta's site", "site": ["Ta", "2d", "1/3", "2/3", 0.3016]}, "method": {"name": "HSE06 supercell at one k-point, with the atoms held where r²SCAN left them after a search in PBEsol, and corrected for its size", "program": "VASP 6.6.1, with our DFT code for the band gap and the permittivities, and pydefect 0.10.1 for the correction"}, "notes": ["Where W has a partly filled d or f shell, its levels are less sure, since its structures and spins come from semilocal functionals, and a hybrid too can misplace such a shell.", "Each charge's spin was chosen at a k-point that splits degenerate levels, and in PBEsol unless another came close there, so a higher one may be the true one. Only the nearest neighbours are listed, so longer bonds may be left out.", "In such a compound of Ta, HSE06's gap may be too wide as well as too narrow, and the levels' depths err with it.", "Spin–orbit coupling is left out, though it is strong in the 5d shell of W, so any level or spin that involves that shell is less sure.", "The remaining notes are on the crystal's structure and ground state.", "In a wide-gap oxide of Ti, V, Nb, Ta, Mo or W, the gap in r²SCAN is typically 0 to 15% below the measured edge of absorption, by our tests."], "caution": "Some of these results are doubtful; see the notes after them.", "values": {"host_band_gap_eV": 4.14, "stable_charges": [1, -2], "further_charges_may_be_stable": true, "transition_levels": [{"charges": "+1/-2", "above_valence_band_eV": 3.47, "below_conduction_band_eV": 0.68}]}, "structure": {"cell": {"a": 5.549, "c": 10.662}, "sites": [["Cs", "1a", 0, 0, 0], ["Ta", "1b", 0, 0, 0.5], ["Ta", "2d", "1/3", "2/3", 0.3016], ["Se", "2d", "1/3", "2/3", 0.7501], ["O", "6i", 0.1658, 0.8342, 0.3918], ["O", "6i", 0.4925, 0.5075, 0.8233]], "relaxed_in": "r²SCAN", "starting_structure": "a measured one from the Crystallography Open Database"}, "ground_state": {"method": "r²SCAN", "program": "our DFT code", "energy_above_hull_meV_per_atom": 0, "magnetic_order": "none"}, "notes_on_the_results": {"notes": ["Charges from +1 to −3 were calculated, in a supercell of 54 atoms whose images lie 9.6 Å apart. There, at one mean-value k-point, away from Γ, VASP relaxed 22 defect structures with PBEsol, and then, with r²SCAN, the best at each charge that the defect held. A relaxation stops, often at its first step in the second functional, once it is predicted to gain under 4 meV more in the first or 8 meV in the second, and that gain is counted. One that runs out of steps may have up to 50 meV left. The size correction (after Kumagai and Oba) uses a static permittivity of 8 to 61 by axis. Of two sites it is on the one that is lowest at a charge of +1, by 0.14 eV in PBEsol. Its other charges were started only there, and on another site its levels may differ.", "VASP then ran HSE06 on five of the defect's structures and on the perfect cell, with the atoms held. Those are the states that were stable in r²SCAN or might become so, with any other spin that lay lowest in PBEsol but that neither of the two could hold, and the hybrid hasn't tested any other charge. The valence-band top is the perfect cell's highest level, moved by r²SCAN's step from its k-point to the true top, and the gap of 4.1 eV is HSE06's by our DFT code. These values leave out spin–orbit coupling, which narrows the ground state's gap by 0.08 eV.", "As the Fermi level rises through the gap, the defect's charge goes from +1 to −2. (+1/−2) lies 3.47 eV above the valence-band top and 0.68 eV below the conduction-band bottom. It takes more than one electron at once (negative U), and there the charge 0 lies 0.06 eV higher and −1 lies 0.26 eV higher.", "Counting from the valence-band top, the study from r²SCAN's energies, in the same gap, has (+1/0) at 3.31 eV; (0/−2) at 3.46 eV. That study's energy at a charge of 0 isn't plain r²SCAN's, whose self-interaction tends to spread a carrier. The trapped electron's energy is taken from its orbital, as calculated in the same structure without that carrier.", "At a charge of +1, it has 6 O at 1.80 to 2.10 Å, where Ta had 6 O at 1.88 to 2.14 Å. At a charge of −2, with one unpaired electron and 63% of the atoms' spin on one W, it has 6 O at 1.75 to 2.13 Å, where Ta had 6 O at 1.88 to 2.14 Å, and one Se atom has moved 0.8 Å off its site.", "At a charge of −2, HSE06 leaves a force of 1.0 eV/Å, net of any in the perfect cell, on an atom, so that state might gain up to some tenths of an eV by relaxing. With self-interaction taken out, the study in r²SCAN traps an electron 0.83 eV from the conduction-band bottom, at a charge of 0. Methods can differ by half an eV or more on such a carrier, even on one structure."], "on_the_method": {"known_error": "Twenty donors' levels were 0.13 eV from measured ones on average, but the eight deeper than 0.1 eV were 0.3 off and the worst 1.2."}}, "run_times": {"this_property": ["Our DFT code, r²SCAN single point (18 atoms, 48 k-points): 10 s on 4 vCPUs (Intel Xeon).", "Our DFT code, HSE06 single point with band energies (18 atoms, 36 k-points, bands at 1 k-point): 47 s on 16 vCPUs (AMD EPYC).", "Our DFT code, r²SCAN single point with band energies (18 atoms, 81 k-points, bands at 4 k-points): 12 s on 4 vCPUs (Intel Xeon).", "Our DFT code, r²SCAN DFPT Γ-point phonons, permittivity and Born charges with their ground state (18 atoms, 48 k-points, further k-points of its own for the field's response): 40 s on 16 vCPUs (AMD EPYC).", "pydefect, finite-size charge corrections, 34 runs: 1 to 4 s each on 4 vCPUs (AMD EPYC), summing to 84 s.", "Its runs, timed or not, include those on the perfect crystal, and the semilocal search for the defect's structures."]}}